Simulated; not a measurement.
{"formula": "ScFeSi", "space_group": "Pnma", "property": "vacancy", "of": {"defect": "Si vacancy", "charge": 0}, "method": {"name": "r²SCAN supercell, relaxed in a fixed cell", "program": "dft", "known_error": "In 25 pure metals the vacancy's energy was 0.3 eV from the measured one on average and up to 1.1 eV off; no alloy or metallic compound was checked, and of magnetic compounds only two oxides, whose O vacancies were 0.3 and 0.9 eV too high."}, "notes": ["It is in an antiferromagnetic supercell of 72 atoms that repeats every 10.1 Å.", "In the compound the chemical potential of Si is at most its element's, and wherever it is lower, the vacancy costs less by as much.", "The remaining notes are on the crystal's structure and ground state.", "r²SCAN can give a metal moments that are too large, or that the real one lacks, and can choose the wrong order."], "caution": "The crystal's structure or ground state is in some doubt; see the notes after the results.", "values": {"formation_energy_with_its_atom_put_in_its_element_eV": 3.0, "the_same_with_no_atom_moved_eV": 3.11, "element_as": "Si (space group Fd-3m)", "change_of_net_moment_muB": 1.4}, "structure": {"cell": {"a": 6.605, "b": 3.663, "c": 7.626}, "sites": [["Sc", "4c", -0.0315, 0.25, 0.177], ["Fe", "4c", 0.3676, 0.25, 0.9407], ["Si", "4c", 0.2305, 0.25, 0.6248]], "relaxed_in": "r²SCAN", "starting_structure": "a calculated one from the Materials Project"}, "ground_state": {"method": "r²SCAN", "program": "dft", "energy_above_hull_meV_per_atom": 0, "magnetic_order": "antiferromagnetic"}, "notes_on_the_results": {"notes": ["A magnetic order or a slight distortion makes its Si atoms unlike, and this is the cheapest that was calculated.", "Relaxing moves the nearest atoms: 4 Fe by between 0.06 Å inwards and 0.13 Å outwards; 5 Sc by 0.04 Å inwards on average.", "A learned potential (PET-OMat) gave DFT its first guesses, and found no other low minimum by pushing the atoms around this vacancy. Also relaxed: another Si, 0.15 eV higher (its largest move is Fe's 0.22 Å).", "The remaining notes are on the crystal's structure and ground state.", "The crystal's relaxation moved far from the starting structure.", "In its magnetic order, a distortion shifts atoms by up to 0.02 Å, which is averaged out in the structure that is given."]}, "run_times": {"this_property": ["The learned potential PET-OMat, relaxations of a supercell with a vacancy (71 atoms, 2 defect positions): 46 s on 16 vCPUs (AMD EPYC).", "r²SCAN relaxation in a fixed cell, 3 runs (16 k-points, spin-polarised): from 99 s to 2.0 min (both of those: 71 atoms, 5 steps) on 16 vCPUs (AMD EPYC), summing to 5.5 min.", "r²SCAN single point, 6 runs (spin-polarised): from 14 s (24 atoms, 48 k-points) to 7.5 min (71 atoms, 126 k-points) on 16 vCPUs, summing to 18 min.", "Together these used 6.5 vCPU-hours.", "Its runs, timed or not, include those on the perfect crystal, but not any shared ones behind its element's energy."]}}